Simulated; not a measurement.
{"series": "Monolayers with Ta on the site of a cation beside H as an adatom", "what_changes": "the host", "about": "These values are gathered from the members' own records, and the series may have further members that aren't given here. A pair of members is compared in the methods that have both. The methods disagree on it if two put it in opposite orders, each by more than any stated margin, and it's otherwise too close to tell if one is within that margin. Signs are counted likewise. A percentage is null where the mean size is within the margin. Agreement between methods doesn't show that they're right.", "quantities": [{"quantity": "the neutral defect's formation energy, with every element from its own phase, in eV", "methods_and_checks": ["Plane-wave DFT, of single defects or pairs in free-standing monolayers, in cells of 72 to 252 sites at Γ, with no spin–orbit coupling. Each charge's lowest shape and spin was searched for, and charged cells are corrected to a lone defect. HSE06, r²SCAN+rVV10 and rev-vdW-DF2 are relaxed on their own lattices. The screened hybrid, whose exact exchange follows the sheet's screening, is a single point on HSE06's structure. X_Y is X on a site of Y, v a vacancy, ad an adatom and i an interstitial. The levels missed their lab check, by about 15% of the gap against 12 that were measured on substrates, and ordered those no better than chance. HSE06's type of doping was right in 24 of 26 cases. No formation energy was checked against a measurement."], "members": [{"member": "Ta_Mo–H_ad in MoS₂", "note": "At the charge 0 the same atoms were 0.1 eV lower as another defect, in HSE06, which isn't counted.", "HSE06": -0.32, "r²SCAN+rVV10": -0.23, "rev-vdW-DF2": -0.02}, {"member": "Ta_W–H_ad in WS₂", "note": "At the charge 0 the same atoms were 0.3 eV lower as another defect, in HSE06, which isn't counted.", "HSE06": -0.31, "r²SCAN+rVV10": -0.27, "rev-vdW-DF2": -0.05}, {"member": "Ta_W–H_ad in WSe₂", "note": "At the charge 0 the same atoms were 0.9 eV lower as another defect, in HSE06, which isn't counted.", "HSE06": -0.18, "r²SCAN+rVV10": -0.15, "rev-vdW-DF2": 0.01}, {"member": "Ta_Mo–H_ad in MoSe₂", "note": "At the charge 0 the same atoms were 0.8 eV lower as another defect, in HSE06, which isn't counted.", "HSE06": 0.1, "r²SCAN+rVV10": 0.19, "rev-vdW-DF2": 0.32}, {"member": "Ta_Mo–H_ad in MoTe₂", "note": "At the charge 0 the same atoms were 1.0 eV lower as another defect, in HSE06, which isn't counted.", "HSE06": 0.23, "r²SCAN+rVV10": 0.32, "rev-vdW-DF2": 0.41}, {"member": "Ta_B–H_ad in h-BN", "note": "The defect bends or strains the whole cell, so its energies depend on the cell's size, and a substrate would change them.", "HSE06": 5.06, "r²SCAN+rVV10": 5.12, "rev-vdW-DF2": 5.17}, {"member": "Ta_Zr–H_ad in ZrS₂", "HSE06": 2.82, "r²SCAN+rVV10": 2.91, "rev-vdW-DF2": 2.68}, {"member": "Ta_Zr–H_ad in ZrSe₂", "HSE06": 2.79, "r²SCAN+rVV10": 2.89, "rev-vdW-DF2": 2.63}, {"member": "Ta_Pt–H_ad in PtSe₂", "note": "Its reservoir is a metal that HSE06 suits poorly. At the charge 0 the same atoms were 0.2 eV lower as another defect, in HSE06, which isn't counted.", "HSE06": -0.22, "r²SCAN+rVV10": -0.41, "rev-vdW-DF2": -0.3}], "agreement": {"margin": 0.1, "all methods": {"on_each_member's_sign": {"agree": 5, "disagree": 0, "too_close_to_tell": 4}, "on_each_pair's_order": {"agree": 28, "disagree": 0, "too_close_to_tell": 8}}, "r²SCAN+rVV10 against HSE06": {"on_each_member's_sign": {"agree": 8, "disagree": 0, "too_close_to_tell": 1}, "on_each_pair's_order": {"agree": 30, "disagree": 0, "too_close_to_tell": 6}, "mean_difference": 0.0444, "mean_absolute_difference_as_percent_of_the_mean_size": 6.5, "mean_absolute_difference_in_changes_between_members_as_percent_of_their_mean_size": 3.9}, "rev-vdW-DF2 against HSE06": {"on_each_member's_sign": {"agree": 5, "disagree": 0, "too_close_to_tell": 4}, "on_each_pair's_order": {"agree": 28, "disagree": 0, "too_close_to_tell": 8}, "mean_difference": 0.0978, "mean_absolute_difference_as_percent_of_the_mean_size": 13.6, "mean_absolute_difference_in_changes_between_members_as_percent_of_their_mean_size": 10.0}}}, {"quantity": "the (+1/0) level, in eV above the middle of each method's own gap", "methods_and_checks": ["Plane-wave DFT, of single defects or pairs in free-standing monolayers, in cells of 72 to 252 sites at Γ, with no spin–orbit coupling. Each charge's lowest shape and spin was searched for, and charged cells are corrected to a lone defect. HSE06, r²SCAN+rVV10 and rev-vdW-DF2 are relaxed on their own lattices. The screened hybrid, whose exact exchange follows the sheet's screening, is a single point on HSE06's structure. X_Y is X on a site of Y, v a vacancy, ad an adatom and i an interstitial. The levels missed their lab check, by about 15% of the gap against 12 that were measured on substrates, and ordered those no better than chance. HSE06's type of doping was right in 24 of 26 cases. No formation energy was checked against a measurement."], "members": [{"member": "Ta_Mo–H_ad in MoS₂", "note": "HSE06's gap is 2.22 eV. At the charge +1, r²SCAN+rVV10 has another shape or spin than HSE06, and rev-vdW-DF2 starts from that. At the charge +1 the carrier is lower when spread over the cell in r²SCAN+rVV10, where a higher state that holds it is counted. At the charge +1 the same atoms were 0.2 eV lower as another defect, in r²SCAN+rVV10's rough search, which isn't counted. At the charge 0 the same atoms were 0.1 eV lower as another defect, in HSE06, which isn't counted.", "HSE06": -1.32, "screened hybrid": -1.27, "r²SCAN+rVV10": -1.54}, {"member": "Ta_W–H_ad in WS₂", "note": "No such level was found in or near the gap."}, {"member": "Ta_W–H_ad in WSe₂", "note": "No such level was found in or near the gap."}, {"member": "Ta_Mo–H_ad in MoSe₂", "note": "HSE06's gap is 1.98 eV. At the charge +1 the carrier is lower when spread over the cell in HSE06, where a higher state that holds it is counted. At the charge +1 the same atoms were 0.9 eV lower as another defect, in r²SCAN+rVV10's rough search, which isn't counted. At the charge 0 the same atoms were 0.8 eV lower as another defect, in HSE06, which isn't counted.", "HSE06": -1.29, "screened hybrid": -1.25}, {"member": "Ta_Mo–H_ad in MoTe₂", "note": "HSE06's gap is 1.57 eV. At the charge +1, r²SCAN+rVV10 has another shape or spin than HSE06, and rev-vdW-DF2 starts from that. At the charge +1 the carrier is lower when spread over the cell in r²SCAN+rVV10, where a higher state that holds it is counted. At the charge +1 the same atoms were 1.1 eV lower as another defect, in r²SCAN+rVV10's rough search, which isn't counted. At the charge 0 the same atoms were 1.0 eV lower as another defect, in HSE06, which isn't counted.", "HSE06": -0.91, "screened hybrid": -0.85, "r²SCAN+rVV10": -0.87}, {"member": "Ta_B–H_ad in h-BN", "note": "HSE06's gap is 5.67 eV.", "HSE06": -0.44, "screened hybrid": -0.29, "r²SCAN+rVV10": -0.64, "rev-vdW-DF2": -0.37}, {"member": "Ta_Zr–H_ad in ZrS₂", "note": "HSE06's gap is 2.05 eV.", "HSE06": 0.44, "screened hybrid": 0.38, "r²SCAN+rVV10": 0.39, "rev-vdW-DF2": 0.39}, {"member": "Ta_Zr–H_ad in ZrSe₂", "note": "HSE06's gap is 1.21 eV. In rev-vdW-DF2 a carrier spreads over the cell, unlike in HSE06. In HSE06 the charge +1 is never the lowest (negative U).", "HSE06": -0.12, "screened hybrid": -0.17, "r²SCAN+rVV10": -0.14, "rev-vdW-DF2": -0.07}, {"member": "Ta_Pt–H_ad in PtSe₂", "note": "HSE06's gap is 1.98 eV. At the charge 0 the same atoms were 0.2 eV lower as another defect, in HSE06, which isn't counted.", "HSE06": -0.55, "screened hybrid": -0.49, "r²SCAN+rVV10": -0.48, "rev-vdW-DF2": -0.48}], "agreement": {"margin": 0.1, "all methods": {"on_each_member's_sign": {"agree": 6, "disagree": 0, "too_close_to_tell": 1}, "on_each_pair's_order": {"agree": 19, "disagree": 1, "too_close_to_tell": 1}}, "screened hybrid against HSE06": {"on_each_member's_sign": {"agree": 7, "disagree": 0}, "on_each_pair's_order": {"agree": 20, "disagree": 0, "too_close_to_tell": 1}, "mean_difference": 0.0357, "mean_absolute_difference_as_percent_of_the_mean_size": 9.3, "mean_absolute_difference_in_changes_between_members_as_percent_of_their_mean_size": 10.8}, "r²SCAN+rVV10 against HSE06": {"on_each_member's_sign": {"agree": 6, "disagree": 0}, "on_each_pair's_order": {"agree": 14, "disagree": 1}, "mean_difference": -0.0633, "mean_absolute_difference_as_percent_of_the_mean_size": 15.9, "mean_absolute_difference_in_changes_between_members_as_percent_of_their_mean_size": 19.5}, "rev-vdW-DF2 against HSE06": {"on_each_member's_sign": {"agree": 3, "disagree": 0, "too_close_to_tell": 1}, "on_each_pair's_order": {"agree": 6, "disagree": 0}, "mean_difference": 0.035, "mean_absolute_difference_as_percent_of_the_mean_size": 15.5, "mean_absolute_difference_in_changes_between_members_as_percent_of_their_mean_size": 11.6}}}, {"quantity": "the (0/-1) level, in eV above the middle of each method's own gap", "methods_and_checks": ["Plane-wave DFT, of single defects or pairs in free-standing monolayers, in cells of 72 to 252 sites at Γ, with no spin–orbit coupling. Each charge's lowest shape and spin was searched for, and charged cells are corrected to a lone defect. HSE06, r²SCAN+rVV10 and rev-vdW-DF2 are relaxed on their own lattices. The screened hybrid, whose exact exchange follows the sheet's screening, is a single point on HSE06's structure. X_Y is X on a site of Y, v a vacancy, ad an adatom and i an interstitial. The levels missed their lab check, by about 15% of the gap against 12 that were measured on substrates, and ordered those no better than chance. HSE06's type of doping was right in 24 of 26 cases. No formation energy was checked against a measurement."], "members": [{"member": "Ta_Mo–H_ad in MoS₂", "note": "HSE06's gap is 2.22 eV. At the charge 0 the same atoms were 0.1 eV lower as another defect, in HSE06, which isn't counted.", "HSE06": 1.13, "screened hybrid": 1.1, "r²SCAN+rVV10": 1.08, "rev-vdW-DF2": 1.07}, {"member": "Ta_W–H_ad in WS₂", "note": "HSE06's gap is 2.36 eV. At the charge 0 the same atoms were 0.3 eV lower as another defect, in HSE06, which isn't counted. At the charge -1 the same atoms were 0.2 eV lower as another defect, in r²SCAN+rVV10's rough search, which isn't counted.", "HSE06": 1.16, "screened hybrid": 1.12, "r²SCAN+rVV10": 1.1, "rev-vdW-DF2": 1.05}, {"member": "Ta_W–H_ad in WSe₂", "note": "HSE06's gap is 2.08 eV. At the charge 0 the same atoms were 0.9 eV lower as another defect, in HSE06, which isn't counted. At the charge -1 the same atoms were 0.8 eV lower as another defect, in r²SCAN+rVV10's rough search, which isn't counted.", "HSE06": 0.97, "screened hybrid": 0.94, "r²SCAN+rVV10": 0.95, "rev-vdW-DF2": 0.95}, {"member": "Ta_Mo–H_ad in MoSe₂", "note": "HSE06's gap is 1.98 eV. At the charge 0 the same atoms were 0.8 eV lower as another defect, in HSE06, which isn't counted. At the charge -1 the same atoms were 0.7 eV lower as another defect, in r²SCAN+rVV10's rough search, which isn't counted.", "HSE06": 0.87, "screened hybrid": 0.87, "r²SCAN+rVV10": 0.88, "rev-vdW-DF2": 0.91}, {"member": "Ta_Mo–H_ad in MoTe₂", "note": "HSE06's gap is 1.57 eV. In HSE06 and the screened hybrid the perfect sheet's own level for trapped electrons is deeper than this one or within 0.2 eV of it, so in this step the defect holds them little better, if at all. At the charge -1, r²SCAN+rVV10 has another shape or spin than HSE06, and rev-vdW-DF2 starts from that. At the charge 0 the same atoms were 1.0 eV lower as another defect, in HSE06, which isn't counted.", "HSE06": 0.77, "screened hybrid": 0.86, "r²SCAN+rVV10": 0.82, "rev-vdW-DF2": 0.84}, {"member": "Ta_B–H_ad in h-BN", "note": "HSE06's gap is 5.67 eV. In rev-vdW-DF2 electrons reach far into the cell's vacuum, so that state may not be bound.", "HSE06": 2.38, "screened hybrid": 2.57, "r²SCAN+rVV10": 2.1, "rev-vdW-DF2": 2.22}, {"member": "Ta_Zr–H_ad in ZrS₂", "note": "HSE06's gap is 2.05 eV. The defect overlaps its images, so this value depends on the cell's size. In r²SCAN+rVV10 it moves by +0.19 eV from Γ to the zone's boundary. At the charge -1, r²SCAN+rVV10 has another shape or spin than HSE06, and rev-vdW-DF2 starts from that. At the charge -1 the carrier is lower when spread over the cell in r²SCAN+rVV10, where a higher state that holds it is counted. At the charge -1 the same atoms were 0.2 eV lower as another defect, in r²SCAN+rVV10's rough search, which isn't counted.", "HSE06": 1.11, "screened hybrid": 1.08, "r²SCAN+rVV10": 0.97}, {"member": "Ta_Zr–H_ad in ZrSe₂", "note": "HSE06's gap is 1.21 eV. The defect overlaps its images, so this value depends on the cell's size. In r²SCAN+rVV10 it moves by +0.18 eV from Γ to the zone's boundary. At the charge -1, r²SCAN+rVV10 has another shape or spin than HSE06, and rev-vdW-DF2 starts from that. At the charge -1 the carrier is lower when spread over the cell in r²SCAN+rVV10, where a higher state that holds it is counted. At the charge -1 the same atoms were 0.3 eV lower as another defect, in r²SCAN+rVV10's rough search, which isn't counted.", "HSE06": 0.66, "screened hybrid": 0.64, "r²SCAN+rVV10": 0.84}, {"member": "Ta_Pt–H_ad in PtSe₂", "note": "HSE06's gap is 1.98 eV. The defect overlaps its images, so this value depends on the cell's size. In r²SCAN+rVV10 it moves by +0.16 eV from Γ to the zone's boundary. At the charge 0 the same atoms were 0.2 eV lower as another defect, in HSE06, which isn't counted.", "HSE06": 0.97, "screened hybrid": 0.98, "r²SCAN+rVV10": 0.94, "rev-vdW-DF2": 0.89}], "agreement": {"margin": 0.1, "all methods": {"on_each_member's_sign": {"agree": 9, "disagree": 0}, "on_each_pair's_order": {"agree": 20, "disagree": 0, "too_close_to_tell": 16}}, "screened hybrid against HSE06": {"on_each_member's_sign": {"agree": 9, "disagree": 0}, "on_each_pair's_order": {"agree": 27, "disagree": 0, "too_close_to_tell": 9}, "mean_difference": 0.0156, "mean_absolute_difference_as_percent_of_the_mean_size": 4.4, "mean_absolute_difference_in_changes_between_members_as_percent_of_their_mean_size": 16.0}, "r²SCAN+rVV10 against HSE06": {"on_each_member's_sign": {"agree": 9, "disagree": 0}, "on_each_pair's_order": {"agree": 23, "disagree": 0, "too_close_to_tell": 13}, "mean_difference": -0.0378, "mean_absolute_difference_as_percent_of_the_mean_size": 8.2, "mean_absolute_difference_in_changes_between_members_as_percent_of_their_mean_size": 29.6}, "rev-vdW-DF2 against HSE06": {"on_each_member's_sign": {"agree": 7, "disagree": 0}, "on_each_pair's_order": {"agree": 14, "disagree": 0, "too_close_to_tell": 7}, "mean_difference": -0.0457, "mean_absolute_difference_as_percent_of_the_mean_size": 6.5, "mean_absolute_difference_in_changes_between_members_as_percent_of_their_mean_size": 18.9}}}]}